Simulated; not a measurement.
{"formula": "Sr12Pd6Bi", "space_group": "Im-3", "property": "electric field gradients and quadrupole couplings", "method": {"name": "r²SCAN", "program": "our DFT code", "known_error": "In our tests on 74 crystals, none a known magnet or with a U, 83 quadrupole couplings lay typically 10% from the measured ones, but small ones can be far off, and in four salts with nearly degenerate d orbitals Fe's Mössbauer splittings were mostly 1.6 to 3 times too large."}, "notes": ["The gradients are for atoms at rest. Vzz is the tensor's principal value of largest size. A coupling is the size of eQVzz/h, for the isotope's tabulated quadrupole moment Q (Stone, IAEA, INDC(NDS)-0833, 2021).", "Spin–orbit coupling is left out, which can move the gradients at and beside Bi. In our tests it moved some heavy elements' by next to nothing, and Bi's in Bi₂Se₃ by over half.", "The gradient at Pd is what is left of large parts that cancel. In our repeats of gradients over 0.3 × 10²¹ V/m² that passed our other checks, our DFT code's and VASP's sizes differed by over a quarter at 3 of 36 sites of Pd and 12 of 55 of Pt.", "The gradients are those of the magnetic state, whose order, uneven filling of the orbitals or slight distortion can give a site a gradient or an asymmetry that the structure's symmetry forbids. Where it makes a site's atoms differ, the largest is given. An NQR line leaves out the hyperfine field of that order, which would split it."], "caution": "Some of these results are doubtful; see the notes after them.", "values": {"sites": {"Sr": {"Vzz_1e21_V_per_m2": null}, "Pd": {"Vzz_1e21_V_per_m2": 6.02, "asymmetry": 0.88, "Vzz_axis": "along ⟨100⟩", "isotope": "105Pd", "quadrupole_coupling_size_MHz": 96.0, "highest_NQR_line_MHz": 25.9}, "Bi": {"Vzz_1e21_V_per_m2": 0.0}}}, "structure": {"cell": {"a": 10.959}, "sites": [["Sr", "24g", 0, 0.1813, 0.3103], ["Pd", "12e", 0.1222, 0, 0.5], ["Bi", "2a", 0, 0, 0]], "relaxed_in": "r²SCAN", "starting_structure": "a calculated one from the Alexandria database"}, "ground_state": {"method": "r²SCAN", "program": "our DFT code", "energy_above_hull_meV_per_atom": 62, "magnetic_order": "ferromagnetic", "kind_of_order_is_decided_in_this_method": false}, "notes_on_the_results": {"notes": ["In 10²¹ V/m², Vzz comes out as +2.23 (asymmetry 0.59) at Sr. That isn't given as a value, since it changes much with the k-points.", "At Pd, a coarser mesh of k-points changes the gradient by 22%.", "By Löwdin's projections, Pd's d orbitals hold 9.46 electrons, and dxy + dx²−y² − (dxz + dyz)/2 − dz² is −0.01, with z along the axis of Vzz. These counts move charge from anions to cations, so they compare only between sites with like neighbours, and to about 0.03 electron. A positive imbalance makes Vzz more positive, but uneven p orbitals, which aren't counted, often outweigh it.", "Where the asymmetry is near 1, Vzz's sign and axis say little.", "The remaining notes are on the crystal's structure and ground state.", "The magnetic order is undecided, since the lowest states are too close to rank with confidence. DFT often gives a metal weak moments that the real one lacks, so this one's may not be real."]}, "run_times": {"this_property": ["Our DFT code, r²SCAN single point with electric field gradients, 2 runs (19 atoms, spin-polarised): 7.1 min (7×7×7 k-mesh) and 7.9 min (6×6×6 k-mesh) on 16 vCPUs (Intel Xeon).", "Our DFT code, r²SCAN single point (19 atoms, 6×6×6 k-mesh, spin-polarised): 14 min on 16 vCPUs (Intel Xeon).", "Together these used 7.8 vCPU-hours."]}}